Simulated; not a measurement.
{"formula": "SrHf2F10", "space_group": "C2/c", "property": "spin–orbit splittings at the band edges", "method": {"name": "r²SCAN with spin–orbit coupling", "program": "dft", "known_error": "In our tests on 11 semiconductors with no atom heavier than tellurium, r²SCAN's split-off energies were typically 5% under the measured ones (in Carrier and Wei, arXiv:cond-mat/0403409), while its gaps are usually too narrow, and its spin splittings have had only one test against measurement (Sakano et al., arXiv:1205.3005)."}, "notes": ["The bands, and so the gap, were made self-consistent with spin–orbit coupling, with no atom moved.", "The crystal has an inversion, which with time reversal keeps every level twofold, so no band's spins are split.", "The remaining notes are on the crystal's structure and ground state.", "The gap of a halide in r²SCAN is typically 25 to 35% too narrow, by our tests."], "structure": {"cell": {"a": 5.783, "b": 15.683, "c": 8.727, "beta": 106.35}, "sites": [["Sr", "4e", 0, 0.0703, 0.25], ["Hf", "8f", 0.1865, 0.3477, 0.0864], ["F", "4e", 0, 0.3111, 0.25], ["F", "4e", 0, 0.8024, 0.25], ["F", "8f", 0.1315, 0.3634, 0.5692], ["F", "8f", 0.1352, 0.2116, 0.0696], ["F", "8f", 0.1893, 0.06, 1.0263], ["F", "8f", 0.2424, 0.4434, 0.2397]], "relaxed_in": "r²SCAN", "starting_structure": "a guess, made by putting other elements into a known structure and scaling its cell"}, "values": {"r²SCAN_gap_without_the_coupling_eV": 7.46, "r²SCAN_gap_with_the_coupling_eV": 7.44, "valence_top_at": "Γ", "conduction_bottom_at": "Γ", "valence_spin_splitting_meV": 0, "valence_spin_splitting_coefficient_α_eV_Å": 0, "conduction_spin_splitting_meV": 0, "conduction_spin_splitting_coefficient_α_eV_Å": 0}, "ground_state": {"method": "r²SCAN", "program": "dft", "energy_above_hull_meV_per_atom": 24, "magnetic_order": "none"}, "notes_on_the_results": {"notes": ["Without the coupling, neither edge is a threefold level that lies clear of the other bands, so no split-off energy is given."]}, "run_times": {"this_property": ["r²SCAN+SOC single point with band energies (26 atoms, 24 k-points, with a search for the band edges over many further k-points): 32 s on 16 vCPUs (AMD EPYC)."]}}